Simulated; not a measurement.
{"subject": "A step of wet etching: the Si–Si bond of SiF₃–SiH₃, attacked in water by water, helped by H₃PO₄, with 3 further water molecules", "context": "The cluster is a free molecule that stands for one site of silicon, with no lattice to hold it. The etchant is met in hot phosphoric acid. Clusters and etchants are crossed systematically, so this needn't be a workable etch, and one step's rate isn't a film's etch rate.", "cluster_smiles": "F[Si:1](F)(F)[SiH3:2]", "etchant_smiles": "[OH2:3].OP(O)(O)=O", "numbered_atoms": "1 is the centre, 2 leaves it, and 3 or an atom like it attacks. Protons on N, O, S and halogens are free to move, so the names are of the starting forms.", "total_charge": 0, "method": {"search": "A learned potential (OrbMol-v2), with a correction for the solvent that we fitted to DFT, searched at random for the complexes, intermediates and saddles, with protons passing directly or by way of the other molecules. It kept only paths on which the named etchant breaks the named bond, though a water may bind the centre too, and which leave the cluster's other bonds whole. So an attack by another of the molecules, on another bond or on a capping group may be faster. Most of that search ran on a quicker network that we taught to copy the potential, which then refined the lowest. All structures are closed shells, so no path by way of radicals, or of the solid's own electrons and holes, was searched.", "structures_and_vibrations": "B3LYP-D4 in PySCF, in a C-PCM continuum of water with SMD's radii (but at least 2 Å for metals), then converged the lowest candidates, followed each saddle downhill to both its ends by relaxations in short steps, and gave the vibrations, by differences of its forces. Its basis is def2-SVP on H to F, and def2-TZVP on heavier atoms without the main groups' f functions, with diffuse functions on N, chalcogens and halogens. Every structure, vibration and energy here is from DFT or beyond. ", "energies": "Final energies are single points by PySCF, in the def2-TZVPD basis with density fitting, in SMD's continuum of water at 25 °C, with SMD18's radii for Br and I and at least 2 Å for each metal. Elements past Kr have def2's scalar-relativistic core potentials, and there is no other relativity, no spin–orbit coupling and no counterpoise correction. The second continuum is C-PCM, with 1.2 times the van der Waals radii (1.32 Å for H, and at least 2.4 Å for metals) and no surface tensions. The values in a vacuum are on the same structures. There most ions with two or more negative charges don't bind their last electrons, which only the basis holds in. CCSD(T) is a composite estimate of its basis limit in a vacuum, with ωB97M-V's solvation energy added: Hartree–Fock in quadruple zeta, MP2's correlation extrapolated from triple and quadruple zeta (both by PySCF), and Psi4's DLPNO-CCSD(T) less its local MP2 in triple zeta, with its normal cut-offs, but for a tight one on pairs and looser ones on triples. The bases are jun-cc-pV(n+d)Z for H, B to F and Al to Cl, cc-pwCVnZ for the d block, and aug-cc-pwCVnZ less its highest diffuse shell for the heavier p block, with core potentials from Cu on. The d block's outer cores and the heavier p block's d shells are correlated, and other cores are frozen. On 14 small reactions of ours, the local approximation was 0.014 eV (0.6% of their mean size) from canonical CCSD(T) on average, and at most 0.04 eV (3%), and bound every complex a little too weakly.", "charges_and_bond_orders": "Charges, Wiberg's bond orders (both in intrinsic atomic orbitals) and frontier levels are ωB97M-V's in SMD. Atoms are numbered by their lines in that point's own structure, and angles are in degrees.", "free_energies": "A free energy adds to each method's energy the zero-point and thermal terms of a rigid rotor and harmonic oscillator, with Grimme's free-rotor entropy for soft modes, at 1 mol/L. Each state is the lowest arrangement that was found for it, with no symmetry number or entropy of conformers, so values are for one bond. Changes of conformer and of hydrogen bonds, the moves of protons away from an intermediate's centre or within the reactants' and products' complexes, and a metal's uptake of water are all taken to be fast.", "barriers_and_rates": "The barrier is the largest rise in free energy along the path, from the separate reactants, their complex, or any intermediate that is reached before that rise's top. B3LYP-D4, with estimated thermal terms, judges which minima off the path are so reached. But where such a minimum seemed deep enough to raise the barrier, and its way in lay within about 30 kJ/mol of that top, ωB97M-V at 25 °C settles it for all methods. Every method's barrier is along the path that is lowest by ωB97M-V, which needn't be its own lowest. Rates are Eyring's, with no tunnelling or recrossing. The continuum is that of pure water at 25 °C at every temperature, which is a rough stand-in for a hot or concentrated bath, and its own entropy is counted in the energy. Bringing molecules together costs a gas's entropy here, so a barrier from the separate reactants probably grows too fast with temperature, by roughly 15 kJ/mol in 100 K, and these rates give no reliable activation energy."}, "known_errors": "These calculations missed their check against measurements, in every method. On 31 measured rates of molecules in water, ωB97M-V's barriers are 13 kJ/mol (17%) off on average, which is over a hundredfold in rate. It orders 49 of 53 clearly different pairs of molecules' rates rightly, but its differences are about as far off as the measured ones are large. Against 19 etch rates of Si, Ge and their compounds, each taken as one site's barrier, it's 27 kJ/mol (30%) off, and orders only 16 of 21 clear pairs rightly, so it doesn't predict selectivities. Its 22 activation energies are 30 kJ/mol (51%) too low on average. No molecule tested an oxidation, fluoride's attack on Si, or any bond of Si or Ge but Si–O, and nothing tested HfO₂, ZrO₂, a low-k film or any III–V compound but AlN. For Si–Si and Si–H bonds, ωB97M-V's barriers are 4 kJ/mol (5%) off on average against five etch rates of silicon, in baths with no oxidant. Water's own path also runs in such a bath, so a barrier above water's doesn't mean that this etchant slows the step. In our own tests, three new searches in place of the one, with an earlier and less thorough way of following them up, moved 102 barriers by 4 kJ/mol (6%) on average, 13 of them by over 10, and by at most 26. Converging and vibrating the structures again in a triple-zeta basis on every atom moved 21 smaller cases' barriers by 1.2 kJ/mol (1.4%) on average, and by at most 4. The forces leave out the grid's response. Adding it, on a finer grid, moved 34 structures' free energies by 0.3 kJ/mol on average (0.4% of a typical barrier), and by at most 3.", "separate_reactants": {"about": "The zero of every level is the cluster alone at 1 mol/L, and the etchant together with its waters at 1 mol/L, each in the continuum.", "cluster": {"centre": "Si2", "centre's_charge": 1.7, "centre's_neighbours": [{"atoms": "Si2–Si5", "group": "SiH₃, which leaves", "length_ang": 2.333, "bond_order": 0.93, "charge": 0.36}, {"atoms": "Si2–F1", "group": "F", "length_ang": 1.603, "bond_order": 0.65, "charge": -0.58, "hydrogen_bonds_accepted": 0, "angle_from_the_leaving_atom": 114}, {"atoms": "Si2–F3", "group": "F", "length_ang": 1.603, "bond_order": 0.65, "charge": -0.58, "hydrogen_bonds_accepted": 0, "angle_from_the_leaving_atom": 114}, {"atoms": "Si2–F4", "group": "F", "length_ang": 1.603, "bond_order": 0.65, "charge": -0.58, "hydrogen_bonds_accepted": 0, "angle_from_the_leaving_atom": 114}], "highest_filled_eV": -11.341, "lowest_empty_eV": 0.839}, "etchant_with_its_waters": {"molecules": "H₃PO₄ + 4 H₂O", "highest_filled_eV": -11.133}}, "mechanism": "associative: the centre takes a new group, and the bond breaks afterwards", "lowest_path_found": [{"point": "the reactants' complex", "molecules": "Si₂H₃F₃ + H₃PO₄ + 4 H₂O", "free_energy_at_25_C_kJ_per_mol": {"ωB97M-V": 17.4, "PBE0-D3(BJ)": 19.9, "r²SCAN-D4": 15.7, "LC-ωPBE-D3(BJ)": 18.8, "ωB97M-V in C-PCM": 20.2}, "energy_without_thermal_terms_by_ωB97M-V_kJ_per_mol": -37.9, "centre": "Si2", "centre's_charge": 1.65, "centre's_neighbours": [{"atoms": "Si2–Si5", "group": "SiH₃, which leaves", "length_ang": 2.326, "bond_order": 0.93, "charge": 0.37}, {"atoms": "Si2–F1", "group": "F", "length_ang": 1.613, "bond_order": 0.62, "charge": -0.57, "hydrogen_bonds_accepted": 1, "angle_from_the_leaving_atom": 119}, {"atoms": "Si2–F3", "group": "F", "length_ang": 1.624, "bond_order": 0.61, "charge": -0.59, "hydrogen_bonds_accepted": 0, "angle_from_the_leaving_atom": 108}, {"atoms": "Si2–F4", "group": "F", "length_ang": 1.605, "bond_order": 0.64, "charge": -0.57, "hydrogen_bonds_accepted": 0, "angle_from_the_leaving_atom": 119}]}, {"point": "saddle 1", "what": "Between the two ends of its descents, Si2–O12 forms, H20 moves from O7 to O6 and H23 moves from O12 to O11.", "unstable_mode_per_cm": "628i", "that_mode_mostly_changes": ["O12–H23", "O11–H23"], "free_energy_at_25_C_kJ_per_mol": {"ωB97M-V": 45.5, "PBE0-D3(BJ)": 39.8, "r²SCAN-D4": 33.5, "LC-ωPBE-D3(BJ)": 38.1, "ωB97M-V in C-PCM": 57.1}, "energy_without_thermal_terms_by_ωB97M-V_kJ_per_mol": -0.4, "centre": "Si2", "centre's_charge": 1.65, "centre's_neighbours": [{"atoms": "Si2–Si5", "group": "SiH₃, which leaves", "length_ang": 2.344, "bond_order": 0.9, "charge": 0.29}, {"atoms": "Si2–F1", "group": "F", "length_ang": 1.64, "bond_order": 0.6, "charge": -0.59, "hydrogen_bonds_accepted": 0, "angle_from_the_leaving_atom": 125}, {"atoms": "Si2–F3", "group": "F", "length_ang": 1.689, "bond_order": 0.53, "charge": -0.64, "hydrogen_bonds_accepted": 0, "angle_from_the_leaving_atom": 94}, {"atoms": "Si2–F4", "group": "F", "length_ang": 1.651, "bond_order": 0.57, "charge": -0.59, "hydrogen_bonds_accepted": 1, "angle_from_the_leaving_atom": 121}, {"atoms": "Si2–O12", "group": "OH", "length_ang": 1.886, "bond_order": 0.43, "charge": -0.77, "hydrogen_bonds_accepted": 2, "angle_from_the_leaving_atom": 90}], "other_changing_bonds": [{"atoms": "O6–H20", "length_ang": 1.068, "bond_order": 0.57}, {"atoms": "O7–H20", "length_ang": 1.407, "bond_order": 0.26}, {"atoms": "O11–H23", "length_ang": 1.196, "bond_order": 0.43}, {"atoms": "O12–H23", "length_ang": 1.217, "bond_order": 0.4}]}, {"point": "intermediate 1", "what": "an adduct", "molecules": "Si₂H₄OF₃⁻ + H₄PO₄⁺ + 3 H₂O", "free_energy_at_25_C_kJ_per_mol": {"ωB97M-V": 22.5, "PBE0-D3(BJ)": 19.2, "r²SCAN-D4": 12.2, "LC-ωPBE-D3(BJ)": 16.3, "ωB97M-V in C-PCM": 27.6}, "energy_without_thermal_terms_by_ωB97M-V_kJ_per_mol": -32.4, "centre": "Si2", "centre's_charge": 1.65, "centre's_neighbours": [{"atoms": "Si2–Si5", "group": "SiH₃, which leaves", "length_ang": 2.346, "bond_order": 0.89, "charge": 0.27}, {"atoms": "Si2–F1", "group": "F", "length_ang": 1.746, "bond_order": 0.45, "charge": -0.62, "hydrogen_bonds_accepted": 1, "angle_from_the_leaving_atom": 93}, {"atoms": "Si2–F3", "group": "F", "length_ang": 1.645, "bond_order": 0.59, "charge": -0.6, "hydrogen_bonds_accepted": 0, "angle_from_the_leaving_atom": 121}, {"atoms": "Si2–F4", "group": "F", "length_ang": 1.719, "bond_order": 0.49, "charge": -0.65, "hydrogen_bonds_accepted": 0, "angle_from_the_leaving_atom": 89}, {"atoms": "Si2–O13", "group": "OH", "length_ang": 1.692, "bond_order": 0.65, "charge": -0.83, "hydrogen_bonds_accepted": 1, "angle_from_the_leaving_atom": 125}]}, {"point": "saddle 2", "what": "Between the two ends of its descents, Si2–Si5 breaks, H21 moves from O9 to Si5 and H23 moves from O12 to O11.", "unstable_mode_per_cm": "177i", "that_mode_mostly_changes": ["Si2–Si5", "Si5–H21"], "free_energy_at_25_C_kJ_per_mol": {"ωB97M-V": 118.5, "PBE0-D3(BJ)": 114.8, "r²SCAN-D4": 105.2, "LC-ωPBE-D3(BJ)": 130.4, "ωB97M-V in C-PCM": 130.7}, "energy_without_thermal_terms_by_ωB97M-V_kJ_per_mol": 59.9, "centre": "Si2", "centre's_charge": 2.03, "centre's_neighbours": [{"atoms": "Si2–Si5", "group": "SiH₃, which leaves", "length_ang": 3.158, "bond_order": 0.21, "charge": -0.18}, {"atoms": "Si2–F1", "group": "F", "length_ang": 1.616, "bond_order": 0.61, "charge": -0.59, "hydrogen_bonds_accepted": 0, "angle_from_the_leaving_atom": 170}, {"atoms": "Si2–F3", "group": "F", "length_ang": 1.596, "bond_order": 0.64, "charge": -0.57, "hydrogen_bonds_accepted": 0, "angle_from_the_leaving_atom": 83}, {"atoms": "Si2–F4", "group": "F", "length_ang": 1.598, "bond_order": 0.64, "charge": -0.56, "hydrogen_bonds_accepted": 0, "angle_from_the_leaving_atom": 70}, {"atoms": "Si2–O6", "group": "OH", "length_ang": 1.61, "bond_order": 0.79, "charge": -0.88, "hydrogen_bonds_accepted": 1, "angle_from_the_leaving_atom": 87}], "other_changing_bonds": [{"atoms": "Si5–H21", "length_ang": 2.162, "bond_order": 0.22}, {"atoms": "O9–H21", "length_ang": 1.045, "bond_order": 0.63}, {"atoms": "O11–H23", "length_ang": 1.474, "bond_order": 0.21}, {"atoms": "O12–H23", "length_ang": 1.044, "bond_order": 0.61}]}, {"point": "the products' complex", "molecules": "SiH₃O₂F₃ + H₃PO₄ + SiH₄ + 2 H₂O", "free_energy_at_25_C_kJ_per_mol": {"ωB97M-V": -87.9, "PBE0-D3(BJ)": -69.7, "r²SCAN-D4": -86.5, "LC-ωPBE-D3(BJ)": -81.0, "ωB97M-V in C-PCM": -86.3}, "energy_without_thermal_terms_by_ωB97M-V_kJ_per_mol": -143.0, "centre": "Si2", "centre's_charge": 2.04, "centre's_neighbours": [{"atoms": "Si2–Si5", "group": "SiH₄, which leaves", "length_ang": 4.227, "bond_order": 0, "charge": 0.56}, {"atoms": "Si2–F1", "group": "F", "length_ang": 1.621, "bond_order": 0.61, "charge": -0.59, "hydrogen_bonds_accepted": 0}, {"atoms": "Si2–F3", "group": "F", "length_ang": 1.667, "bond_order": 0.56, "charge": -0.63, "hydrogen_bonds_accepted": 0}, {"atoms": "Si2–F4", "group": "F", "length_ang": 1.623, "bond_order": 0.61, "charge": -0.59, "hydrogen_bonds_accepted": 0}, {"atoms": "Si2–O6", "group": "OH₂", "length_ang": 1.838, "bond_order": 0.44, "charge": -0.72, "hydrogen_bonds_accepted": 0}, {"atoms": "Si2–O12", "group": "OH", "length_ang": 1.663, "bond_order": 0.69, "charge": -0.86, "hydrogen_bonds_accepted": 1}]}], "barrier": {"at_25_C_kJ_per_mol": {"ωB97M-V": 118.5, "PBE0-D3(BJ)": 114.8, "r²SCAN-D4": 105.2, "LC-ωPBE-D3(BJ)": 130.4, "ωB97M-V in C-PCM": 130.7}, "range_over_the_methods_kJ_per_mol": 25.5, "that_range_as_percent_of_ωB97M-V's_barrier": 22, "by_ωB97M-V_it_runs": "from the separate reactants to saddle 2", "its_parts_by_ωB97M-V_kJ_per_mol": {"energy_in_a_vacuum": 121.5, "the_continuum": -61.6, "zero_point_energy": 1.2, "thermal_enthalpy": -2.6, "minus_T_times_entropy": 60.0}, "the_same_rise_by_the_structures'_B3LYP-D4_kJ_per_mol": 125.3}, "rates": [{"celsius": 25, "barrier_by_ωB97M-V_kJ_per_mol": 118.5, "log10_of_the_rate_per_second_with_1_mol_per_L_of_etchant": {"ωB97M-V": -8.0, "PBE0-D3(BJ)": -7.3, "r²SCAN-D4": -5.6, "LC-ωPBE-D3(BJ)": -10.1, "ωB97M-V in C-PCM": -10.1}, "log10_of_the_dilute_rate_constant_from_the_separate_reactants_by_ωB97M-V_L_per_mol_s": -8.0}, {"celsius": 80, "barrier_by_ωB97M-V_kJ_per_mol": 129.9, "log10_of_the_rate_per_second_with_1_mol_per_L_of_etchant": {"ωB97M-V": -6.3, "PBE0-D3(BJ)": -5.8, "r²SCAN-D4": -4.4, "LC-ωPBE-D3(BJ)": -8.1, "ωB97M-V in C-PCM": -8.1}}, {"celsius": 160, "barrier_by_ωB97M-V_kJ_per_mol": 146.5, "log10_of_the_rate_per_second_with_1_mol_per_L_of_etchant": {"ωB97M-V": -4.7, "PBE0-D3(BJ)": -4.3, "r²SCAN-D4": -3.1, "LC-ωPBE-D3(BJ)": -6.2, "ωB97M-V in C-PCM": -6.2}}], "other_minima": [{"point": "intermediate 2", "what": "an adduct", "molecules": "Si₂H₆PO₄F₃ + 4 H₂O", "free_energy_at_25_C_kJ_per_mol": {"ωB97M-V": 11.7, "PBE0-D3(BJ)": 7.3, "r²SCAN-D4": 2.5, "LC-ωPBE-D3(BJ)": 6.0, "ωB97M-V in C-PCM": 14.9}, "energy_without_thermal_terms_by_ωB97M-V_kJ_per_mol": -45.8, "centre": "Si2", "centre's_charge": 1.63, "centre's_neighbours": [{"atoms": "Si2–Si5", "group": "SiH₃, which leaves", "length_ang": 2.343, "bond_order": 0.9, "charge": 0.29}, {"atoms": "Si2–F1", "group": "F", "length_ang": 1.737, "bond_order": 0.47, "charge": -0.62, "hydrogen_bonds_accepted": 1, "angle_from_the_leaving_atom": 88}, {"atoms": "Si2–F3", "group": "F", "length_ang": 1.636, "bond_order": 0.61, "charge": -0.59, "hydrogen_bonds_accepted": 0, "angle_from_the_leaving_atom": 125}, {"atoms": "Si2–F4", "group": "F", "length_ang": 1.729, "bond_order": 0.47, "charge": -0.62, "hydrogen_bonds_accepted": 1, "angle_from_the_leaving_atom": 93}, {"atoms": "Si2–O11", "group": "O(P)", "length_ang": 1.706, "bond_order": 0.6, "charge": -0.96, "hydrogen_bonds_accepted": 0, "angle_from_the_leaving_atom": 124}]}], "net_reaction": {"about": "That bond's reaction with the neutral reagent, between separate molecules in the continuum with no explicit water, each at 1 mol/L but for water, which is pure. Against eight measured equilibria, ωB97M-V's net reactions are 28 kJ/mol (109%) too favourable for the four in which HF replaces a borate's OH, and 6 (47%) off on average for the rest.", "smiles": "F[Si](F)(F)[SiH3] + O >> O[Si](F)(F)F + [SiH4]", "free_energy_at_25_C_kJ_per_mol": {"ωB97M-V": -119.7, "PBE0-D3(BJ)": -102.6, "r²SCAN-D4": -118.1, "LC-ωPBE-D3(BJ)": -106.5, "CCSD(T)": -119.0, "ωB97M-V in C-PCM": -124.4}, "energy_without_thermal_terms_by_ωB97M-V_kJ_per_mol": -105.2}, "other_saddles_or_held_points": {"about": "These are the structures' own B3LYP-D4 energies, with no thermal terms, above the reactants' complex. None is on the paths above.", "list": [{"between": ["the reactants' complex", "intermediate 2"], "is_a_saddle": true, "energy_kJ_per_mol": 2.4, "changing_bonds_ang": ["Si–O 2.24"]}, {"between": ["the reactants' complex", "an adduct"], "is_a_saddle": true, "energy_kJ_per_mol": 23.0, "changing_bonds_ang": ["Si–O 2.23"]}, {"between": ["the reactants' complex", "an adduct"], "is_a_saddle": true, "energy_kJ_per_mol": 54.5, "changing_bonds_ang": ["Si–O 1.95", "Si–O 2.81"]}, {"between": ["the products' complex", "an intermediate with the bond broken and a new group on the centre"], "is_a_saddle": true, "energy_kJ_per_mol": 103.8, "changing_bonds_ang": ["Si–H 2.02", "O–H 1.11", "O–H 1.34", "O–H 1.10"]}, {"between": ["intermediate 1", "an intermediate with the bond broken and a new group on the centre"], "is_a_saddle": true, "energy_kJ_per_mol": 125.0, "changing_bonds_ang": ["Si–Si 3.46"]}, {"between": ["the products' complex", "an adduct"], "is_a_saddle": true, "energy_kJ_per_mol": 129.4, "changing_bonds_ang": ["Si–Si 3.27", "Si–H 2.19", "O–H 1.56", "O–H 1.04", "O–H 1.02"]}]}, "starts_in_the_search": 7767, "series": ["Si–SiH₃, with F or SiH₃ on the centre, in which what changes is the number of SiH₃ groups on the centre", "Si–SiH₃, with H or F on the centre, in which what changes is the number of F groups on the centre", "Si–SiH₃, with OH or F on the centre, in which what changes is the number of F groups on the centre", "MF₃–M′H₃, in which what changes is the elements M and M′", "SiF₃ bound to a larger piece of Si or SiGe, in which what changes is the group that leaves", "SiF₃ bound to a substituted Si, in which what changes is the group that leaves", "SiF₃ bound to a dopant, in which what changes is the group that leaves", "SiF₃–SiH₃ with each etchant"], "structures_ang": {"the separate cluster": ["F 1.771 1.424 -0.032", "Si 0.214 1.066 0.100", "F -0.516 1.972 -1.004", "F -0.239 1.682 1.509", "Si -0.243 -1.211 -0.113", "H 0.232 -1.633 -1.451", "H 0.488 -1.914 0.967", "H -1.707 -1.386 0.023"], "the reactants' complex": ["F -2.114 -0.894 0.746", "Si -0.985 -1.237 1.846", "F -1.911 -1.897 3.006", "F -0.566 0.145 2.546", "Si 0.681 -2.769 1.309", "O -1.180 2.850 0.236", "O 1.465 0.561 -2.213", "P 0.212 0.048 -1.427", "O -0.974 1.060 -1.619", "O -0.164 -1.212 -2.263", "O 0.494 -0.198 0.025", "O -2.356 -2.452 -1.701", "O 1.310 2.164 1.175", "O 2.720 2.531 -1.121", "H 0.541 -3.169 -0.106", "H 2.001 -2.159 1.583", "H 0.505 -3.962 2.177", "H -1.084 1.757 -0.880", "H -1.878 2.639 0.876", "H 1.963 1.355 -1.802", "H 2.485 3.381 -1.526", "H -1.022 -1.705 -2.019", "H -2.640 -2.103 -0.839", "H -2.205 -3.399 -1.550", "H -0.331 2.735 0.728", "H 1.641 2.161 2.086", "H 2.303 2.541 -0.224", "H 1.088 1.229 0.952"], "saddle 1": ["F -3.372 0.836 -1.594", "Si -2.049 -0.133 -1.602", "F -2.773 -1.157 -2.734", "F -2.082 -1.325 -0.460", "Si -0.131 0.220 -2.901", "O 2.832 1.594 -0.366", "O 2.436 -0.442 0.983", "P 1.068 -0.911 1.385", "O 1.212 -1.669 2.751", "O 0.579 -1.966 0.291", "O -0.012 0.160 1.529", "O -1.355 1.020 -0.280", "O 0.692 2.943 -0.477", "O -1.027 -2.613 3.698", "H 1.095 0.099 -2.074", "H -0.045 -0.739 -4.030", "H -0.174 1.600 -3.457", "H 3.062 1.310 -1.269", "H 1.950 2.147 -0.435", "H 2.645 0.713 0.207", "H 0.352 -2.037 3.141", "H -0.391 -2.040 0.197", "H -0.669 0.564 0.615", "H -2.047 1.545 0.158", "H 0.627 3.481 -1.282", "H -0.083 2.338 -0.497", "H -0.932 -3.487 4.110", "H -1.408 -2.051 4.392"], "intermediate 1": ["F -2.346 -0.653 0.170", "Si -1.092 -1.840 -0.089", "F -2.186 -3.014 0.272", "F 0.130 -3.034 -0.283", "Si -0.750 -1.163 -2.309", "O 2.303 -1.824 1.708", "O -1.108 3.035 0.366", "P 0.107 2.193 0.793", "O 0.698 1.531 -0.464", "O 1.121 3.176 1.480", "O -0.209 1.170 1.887", "O 2.615 -0.052 -0.367", "O -0.291 -1.198 1.257", "O -2.998 1.793 -0.685", "H 0.700 -0.974 -2.584", "H -1.224 -2.239 -3.228", "H -1.458 0.088 -2.692", "H 2.664 -1.553 2.568", "H 2.628 -2.728 1.563", "H -1.911 2.528 -0.106", "H 1.507 0.845 -0.386", "H 1.376 3.962 0.964", "H 2.542 -0.703 0.374", "H 2.594 -0.582 -1.180", "H -0.281 0.124 1.611", "H 0.614 -1.554 1.442", "H -2.817 0.858 -0.428", "H -2.929 1.809 -1.654"], "saddle 2": ["F 2.774 2.891 0.075", "Si 1.385 2.329 0.680", "F 0.380 3.322 -0.062", "F 1.571 2.707 2.222", "Si -1.219 1.541 2.286", "O 1.497 0.778 0.262", "O -1.914 -1.153 -0.318", "P -1.818 -0.115 -1.484", "O -1.584 1.301 -0.871", "O -3.249 -0.114 -2.148", "O -0.834 -0.460 -2.552", "O 1.618 -0.609 -2.007", "O 1.807 -2.911 -0.788", "O 0.297 -1.456 0.993", "H -1.432 2.820 3.062", "H -2.613 0.950 2.365", "H -0.524 0.690 3.325", "H 2.702 -3.224 -0.575", "H 0.959 0.042 0.673", "H -1.068 -1.307 0.225", "H -1.304 1.387 0.131", "H -3.982 0.169 -1.572", "H 0.611 -0.549 -2.273", "H 1.750 -1.534 -1.611", "H 0.247 -1.752 1.916", "H 1.366 -3.658 -1.226", "H 0.859 -2.105 0.507", "H 1.717 0.021 -1.236"], "the products' complex": ["F -2.964 0.704 0.987", "Si -1.591 0.715 1.849", "F -2.333 -0.006 3.157", "F -1.216 2.031 2.724", "Si -2.373 -3.018 0.028", "O -0.818 1.587 0.429", "O 2.057 -0.140 -2.455", "P 0.786 -0.638 -1.708", "O 0.403 -1.987 -2.437", "O 1.264 -0.958 -0.248", "O -0.400 0.263 -1.742", "O -0.491 -0.516 1.654", "O 3.171 1.902 -1.412", "O 1.596 2.566 0.788", "H -2.447 -1.836 -0.860", "H -3.096 -4.153 -0.600", "H -3.005 -2.700 1.332", "H -0.734 1.083 -0.450", "H 3.182 2.661 -2.016", "H 0.089 1.994 0.597", "H 1.104 -2.661 -2.483", "H 0.584 -0.822 0.483", "H -0.548 -1.240 2.297", "H 2.514 0.695 -2.051", "H 2.622 2.186 -0.642", "H 1.593 3.522 0.966", "H 2.008 2.166 1.572", "H -0.958 -3.400 0.244"], "intermediate 2": ["F -1.186 -2.385 0.518", "Si -0.201 -1.258 1.400", "F 0.400 -2.502 2.277", "F 0.795 -0.168 2.299", "Si -2.161 -0.076 1.903", "O -0.774 2.400 -0.713", "O 2.038 0.015 -1.888", "P 0.727 -0.674 -1.487", "O -0.529 0.166 -1.804", "O 0.682 -1.960 -2.332", "O 0.773 -0.967 0.030", "O -1.233 -3.540 -1.915", "O 1.061 2.329 1.281", "O 2.920 1.961 -0.631", "H -3.032 -0.931 2.755", "H -1.924 1.204 2.619", "H -2.908 0.219 0.651", "H -0.645 1.104 -1.328", "H -1.671 2.552 -0.377", "H 2.410 0.844 -1.326", "H 2.304 2.151 0.128", "H -0.126 -2.611 -2.212", "H -2.030 -3.318 -2.423", "H -1.419 -3.256 -0.994", "H -0.173 2.432 0.076", "H 1.133 3.033 1.943", "H 3.779 1.752 -0.230", "H 0.989 1.485 1.778"]}, "run_times": ["search by a learned potential (OrbMol-v2) plus a model of solvation (28 atoms): 669 s on 32 vCPUs (AMD EPYC).", "convergence of saddles, with the descents to their ends, by B3LYP-D4 in C-PCM water, in PySCF, 9 runs (28 atoms): 587 to 2,593 s each on 16 vCPUs (AMD EPYC, Intel Xeon).", "relaxation of the lowest candidates by B3LYP-D4 in C-PCM water, in PySCF, 6 runs (28 atoms): 133 to 861 s each on 16 vCPUs (AMD EPYC, Intel Xeon).", "vibrations by B3LYP-D4 in C-PCM water, in PySCF, 7 runs (28 atoms): 681 to 1,196 s each on 32 vCPUs (AMD EPYC, Intel Xeon).", "def2-TZVPD single points in PySCF, in four functionals in SMD water, and in ωB97M-V also in C-PCM and a vacuum, 11 runs (28 atoms): 752 to 1,098 s each on 8 vCPUs (AMD EPYC, Intel Xeon).", "search by a learned potential (OrbMol-v2) plus a model of solvation, 4 runs (3 to 8 atoms): 10 to 93 s each on 4 vCPUs (AMD EPYC).", "relaxation of the lowest candidates by B3LYP-D4 in C-PCM water, in PySCF, 4 runs (3 to 8 atoms): 15 to 35 s each on 4 vCPUs (AMD EPYC).", "vibrations by B3LYP-D4 in C-PCM water, in PySCF, 4 runs (3 to 8 atoms): 7 to 79 s each on 4 vCPUs (AMD EPYC, Intel Xeon).", "search by a learned potential (OrbMol-v2) plus a model of solvation (20 atoms): 636 s on 16 vCPUs (Intel Xeon).", "relaxation of the lowest candidates by B3LYP-D4 in C-PCM water, in PySCF (20 atoms): 182 s on 8 vCPUs (AMD EPYC).", "vibrations by B3LYP-D4 in C-PCM water, in PySCF (20 atoms): 343 s on 16 vCPUs (AMD EPYC).", "def2-TZVPD single points in PySCF, in four functionals in SMD water, and in ωB97M-V also in C-PCM and a vacuum, 5 runs (3 to 20 atoms): 18 to 464 s each on 4 vCPUs (AMD EPYC, Intel Xeon)."]}